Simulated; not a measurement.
{"formula": "V5Ni7", "space_group": "C2/m", "property": "orbital make-up of the electronic states", "method": {"name": "r²SCAN, with Löwdin's projections of the states", "program": "our DFT code", "known_error": "In our tests on 61 crystals, our DFT code and VASP agreed within 0.05 eV on a centre and 1 point on a share nine times in ten, but another choice of orbitals often changes a share by 10 to 60% of itself, and typically moves a centre by 0.1 eV, or by 0.3 for an early metal's d and 0.7 for a metal's p."}, "notes": ["Our DFT code projects the states on free atoms' orbitals, made orthogonal by Löwdin's method, and our own script averages over energy, so counts and shares are approximate.", "A shell's centre is the mean energy of the middle 80% of its filled states, over all its element's atoms, and its marks are the means around their 10% and 90% points. Its count includes its share of the bonds, so a formally empty shell has one too.", "Energies are from the Fermi level, and states are counted down to −12 eV, or −17 for V 3d. A shell may have gaps between its marks, so its centre is a mean and needn't be a level. Weight in a distant band can pull a mark far out, and the centre too.", "Densities of states are of both spins, and are converged to about 5%, except beside narrow peaks and in dips. Those at the Fermi level are averaged over about 0.1 eV, so beside a steep edge they take in its tail.", "The rest of the states lies in shells that aren't named, such as most elements' outer s, or in no orbital, as between the atoms. Most metals' empty p shells aren't projected on, so their neighbours' counts and shares take in part of that weight.", "The remaining notes are on the crystal's structure and ground state.", "r²SCAN can give a metal moments that are too large, or that the real one lacks, and can choose the wrong order."], "values": {"filled_shells": {"V 3d": {"electrons_per_atom": 4.0, "centre_eV": -2.1, "lower_mark_eV": -4.3, "upper_mark_eV": -0.3}, "Ni 3d": {"electrons_per_atom": 8.8, "centre_eV": -2.36, "lower_mark_eV": -3.9, "upper_mark_eV": -0.9}}, "states_at_the_fermi_level_per_eV_per_atom": 0.79, "mean_states_per_eV_per_atom_in_ranges_from_the_fermi_level": {"−1.5 to 0 eV": 1.39, "−0.3 to 0 eV": 1.05, "0 to 0.3 eV": 0.7, "0 to 1.5 eV": 0.96}, "shares_at_the_fermi_level_percent": {"V 3d": 51, "Ni 3d": 40, "the rest": 9}, "states_at_the_fermi_level_per_eV_per_atom_of_its_element": {"V 3d": 0.96, "Ni 3d": 0.55}}, "structure": {"cell": {"a": 8.117, "b": 3.486, "c": 10.269, "beta": 109.42}, "sites": [["V", "2a", 0, 0, 0], ["V", "4i", 0.0114, 0, 0.7514], ["V", "4i", 0.3318, 0, 0.5786], ["Ni", "2c", 0, 0, 0.5], ["Ni", "4i", 0.3299, 0, 0.332], ["Ni", "4i", 0.331, 0, 0.085], ["Ni", "4i", 0.3382, 0, 0.8332]], "relaxed_in": "r²SCAN", "starting_structure": "a calculated one from the Alexandria database"}, "ground_state": {"method": "r²SCAN", "program": "our DFT code", "energy_above_hull_meV_per_atom": 36, "magnetic_order": "antiferromagnetic"}, "notes_on_the_results": {"notes": ["Within 1.5 eV of the Fermi level the density of states, per eV and atom and averaged over about 0.1 eV, is highest (2.10) at the lower end of that range. Within 1.5 eV of the Fermi level it is lowest (0.67) at +0.20 eV."]}, "run_times": {"this_property": ["Our DFT code, r²SCAN single point with density of states (24 atoms, 192 k-points, 1,232-point k-mesh for the density of states, spin-polarised): 7.2 min on 16 vCPUs (AMD EPYC)."]}}